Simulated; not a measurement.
{"formula": "Ca3Au2In9", "space_group": "Immm", "property": "plasma frequency and Fermi velocity", "method": {"name": "r²SCAN", "program": "The DFT code and BoltzTraP2 26.3.1", "known_error": "In our tests on 28 metals, its plasma frequencies missed the measured ones by 13% in the median and were mostly too high, most of all in the magnets Fe and FeSn, at 1.7 and 2.6 times the measured."}, "notes": ["BoltzTraP2 interpolated the bands from 755 irreducible k-points. The sums over the Fermi surface are at 300 K, without spin–orbit coupling. The plasma frequency is Drude's, unscreened. All electrons are taken to have one mean free path λ, which isn't calculated. Correlations that make electrons heavier are left out."], "structure": {"cell": {"a": 4.672, "b": 11.062, "c": 13.436}, "sites": [["Ca", "2a", 0, 0, 0], ["Ca", "4i", 0, 0, 0.3092], ["Au", "4h", 0, 0.1805, 0.5], ["In", "2d", 0.5, 0, 0.5], ["In", "8l", 0, 0.2858, 0.1393], ["In", "8l", 0, 0.3704, 0.351]], "relaxed_in": "r²SCAN", "starting_structure": "a calculated one from the Alexandria database"}, "values": {"plasma_frequency_eV": 3.98, "rms_fermi_velocity_1e5_m_per_s": 7.3, "resistivity_times_mean_free_path_1e-16_ohm_m2": 24.0, "lowest_plasma_frequency_eV": 3.57, "highest_plasma_frequency_eV": 4.47, "resistivity_times_mean_free_path_along_best_axis_1e-16_ohm_m2": 19.5, "resistivity_times_mean_free_path_along_worst_axis_1e-16_ohm_m2": 28.7}, "ground_state": {"method": "r²SCAN", "program": "dft", "energy_above_hull_meV_per_atom": 58, "magnetic_order": "none"}, "notes_on_the_results": {"notes": ["The plasma frequency is 4.47 eV along a, 3.84 along b and 3.57 along c, with a root mean square of 3.98. On their own k-mesh, these sums have 0.28 states per eV and atom at the Fermi level.", "The resistivity times λ is 19.5 × 10⁻¹⁶ Ω m² along a, 25.6 along b and 28.7 along c, with a harmonic mean of 24.0."]}, "run_times": {"this_property": ["r²SCAN single point with band energies, 7 runs (14 atoms, 135 k-points): from 18 s (bands at 54 k-points) to 61 s (bands at 755 k-points) on 16 vCPUs (AMD EPYC), summing to 4.6 min.", "BoltzTraP2, band interpolation and Boltzmann transport, 4 runs (14 atoms): from 4 s (6 bands, 54 irreducible k-points) to 7 s (7 bands, 755 irreducible k-points) on 4 vCPUs (AMD EPYC), summing to 21 s.", "Together these used 75 vCPU-minutes."]}}